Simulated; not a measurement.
{"formula": "Co2PdPt", "space_group": "Cmmm", "property": "magnetocrystalline anisotropy and orbital moments", "method": {"name": "r²SCAN with spin–orbit coupling, in the projected form, by second variation, summed by tetrahedra, without the spins' canting", "program": "dft", "known_error": "On 20 ferromagnetic metals in our tests, given their measured structures and orders, it had the measured easy direction for 16 and the anisotropy constant within a factor of two for 10, but another order can reverse its sign. r²SCAN has no unique form for spins that can tilt. On 60 random magnets with small cells, in the DFT code but with smearing, older PAW data and coarser k-meshes, the spin–orbit part in its multicollinear form, which we trust less, differed from the projected form's by a median of 21%, and had the other sign for 6."}, "notes": ["The anisotropy field is 2K/M, the magnetic hardness is √(K/μ₀M²), and the bound on the energy product is for a coercivity as large as that field.", "With so heavy an element, second variation can be a third off a self-consistent result.", "The anisotropy is for 0 K, and includes the dipolar energy. We haven't tested the orbital moments against measurements.", "The remaining notes are on the crystal's structure and ground state.", "r²SCAN puts the magnetic metals Cr, Fe and Co too low in energy beside many of their compounds, so one that has been made can seem unstable, most of all where that element is among its competing phases.", "r²SCAN can give a metal moments that are too large, or that the real one lacks, and can choose the wrong order."], "values": {"anisotropy_constant_MJ_per_m3": 2.28, "anisotropy_energy_meV_per_magnetic_atom": 0.38, "easy_axis": "b", "hard_axis": "c", "direction_is_clear_of_the_k_point_error": true, "anisotropy_field_T": 5.4, "magnetic_hardness_parameter": 1.58, "bound_on_the_energy_product_kJ_per_m3": 227, "spin_magnetisation_T": 1.07, "orbital_moments_μB": {"spins along b": {"Co": 0.104, "Pd": 0.023, "Pt": 0.095}, "spins along a": {"Co": 0.089, "Pd": 0.031, "Pt": 0.082}}}, "structure": {"cell": {"a": 5.325, "b": 7.469, "c": 2.662}, "sites": [["Co", "4e", 0.25, 0.25, 0], ["Pd", "2c", 0.5, 0, 0.5], ["Pt", "2d", 0, 0, 0.5]], "relaxed_in": "r²SCAN", "starting_structure": "a calculated one from the Alexandria database"}, "ground_state": {"method": "r²SCAN", "program": "dft", "energy_above_hull_meV_per_atom": 53, "magnetic_order": "ferromagnetic"}, "notes_on_the_results": {"notes": ["Spin–orbit coupling is added to the collinear state by second variation. In r²SCAN the spin moments within atomic spheres are Co 2.19, Pd 0.37, Pt 0.40 μB. The magnetic atoms are taken to be those of Co.", "The easiest direction is b. Spins along a cost 0.377 meV per magnetic atom more, and along c, the hardest, 0.803. The barrier between the first two is K = 2.28 MJ/m³, to within about 0.17 from the k-points and how they are summed.", "In meV per magnetic atom, the energy along a less that along b is made of +0.397 from spin–orbit coupling in second variation with smearing, −0.001 from removing the smearing and −0.019 from the dipolar fields between the atoms (without a sample's shape). Half the change in each element's spin–orbit energy is Co −0.190, Pd +0.068, Pt +0.516. That splits what two elements cause together equally between them, and would add up to the first part if second order were exact.", "Orbital moments are means over a site's atoms, projected on orthogonalised (Löwdin) atomic orbitals, in second variation, and positive where parallel to the atom's spin.", "The dipolar part is summed over the spin density of the run without spin–orbit coupling. It leaves out each atom's field on itself, taking an atom to be all the points that lie nearest to it.", "In its projected form, r²SCAN sees the spin density only along the direction that is being tested, so a tilt of the spins away from that direction has no exchange field. Symmetry lets the spins cant when they lie along some of these directions. The projected form leaves out the energy of that canting, which can exceed the whole anisotropy, and reverse its sign.", "By the DFT code's own check, the state without spin–orbit coupling may be unstable. No lower one was sought, and it could have another anisotropy.", "The finest k-mesh has 18,522 points. The directions' energies are summed on it by tetrahedra, which have no smearing but converge more slowly with the k-mesh. The density, the spin and orbital moments and the elements' shares have a Gaussian smearing of 0.1 eV. The PAW data and the cutoff, of 627 eV, are the defaults of the DFT code."]}, "run_times": {"this_property": ["r²SCAN single point (4 atoms, 686 k-points, spin-polarised): 64 s on 4 vCPUs (Intel Xeon).", "NumPy and SciPy, dipolar sum over the spin density: 5 s on 4 vCPUs (Intel Xeon).", "r²SCAN single point with force-theorem magnetic anisotropy, continued from the converged state, 2 runs (4 atoms, 686 k-points, spin-polarised): 9.6 min (5,488-point k-mesh for the non-self-consistent bands) and 15 min (18,522-point k-mesh for the non-self-consistent bands) on 4 vCPUs (Intel Xeon).", "Together these used 1.7 vCPU-hours."]}}